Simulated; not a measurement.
{"formula": "Y2Sc3Se6", "space_group": "C2/m", "property": "plasma frequency and Fermi velocity", "method": {"name": "r²SCAN", "program": "The DFT code and BoltzTraP2 26.3.1", "known_error": "In our tests on 28 metals, its plasma frequencies missed the measured ones by 13% in the median and were mostly too high, most of all in the magnets Fe and FeSn, at 1.7 and 2.6 times the measured."}, "notes": ["BoltzTraP2 interpolated the bands from 1686 irreducible k-points. The sums over the Fermi surface are at 300 K, without spin–orbit coupling. The plasma frequency is Drude's, unscreened. All electrons are taken to have one mean free path λ, which isn't calculated. Correlations that make electrons heavier are left out."], "values": {"plasma_frequency_eV": 3.85, "rms_fermi_velocity_1e5_m_per_s": 5.27, "resistivity_times_mean_free_path_1e-16_ohm_m2": 18.3, "lowest_plasma_frequency_eV": 3.56, "highest_plasma_frequency_eV": 4.11, "resistivity_times_mean_free_path_along_best_axis_1e-16_ohm_m2": 16.0, "resistivity_times_mean_free_path_along_worst_axis_1e-16_ohm_m2": 21.1}, "structure": {"cell": {"a": 6.789, "b": 11.726, "c": 6.877, "beta": 109.24}, "sites": [["Y", "4g", 0, 0.1653, 0], ["Sc", "2c", 0, 0, 0.5], ["Sc", "4h", 0, 0.3349, 0.5], ["Se", "4i", 0.2594, 0, 0.2595], ["Se", "8j", 0.2484, 0.1643, 0.7379]], "relaxed_in": "r²SCAN", "starting_structure": "a calculated one from the Alexandria database"}, "ground_state": {"method": "r²SCAN", "program": "dft", "energy_above_hull_meV_per_atom": 4, "magnetic_order": "none"}, "notes_on_the_results": {"notes": ["The plasma frequency is 4.11 eV at 8° from [101], 3.86 along b and 3.56 at 9° from [10−1], with a root mean square of 3.85. On their own k-mesh, these sums have 0.48 states per eV and atom at the Fermi level.", "The resistivity times λ is 16.0 × 10⁻¹⁶ Ω m² at 12° from [101], 18.4 along b and 21.1 at 13° from [10−1], with a harmonic mean of 18.3."]}, "run_times": {"this_property": ["r²SCAN single point with band energies, 7 runs (11 atoms, 192 k-points): from 12 s (bands at 86 k-points) to 68 s (bands at 1,686 k-points) on 16 vCPUs (AMD EPYC), summing to 3.9 min.", "BoltzTraP2, band interpolation and Boltzmann transport, 4 runs (11 atoms): from 3 s (4 bands, 86 irreducible k-points) to 15 s (5 bands, 1,686 irreducible k-points) on 4 vCPUs (AMD EPYC), summing to 27 s.", "Together these used 63 vCPU-minutes."]}}